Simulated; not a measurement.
{"conductor": "RuAl (CsCl type)", "boundary": "Σ3 (112)[1-10] symmetric tilt boundary", "disorientation_deg": 60.0, "guest": "Al in place of Ru", "series": ["The resistance that guests add to the Σ3 (112)[1-10] symmetric tilt boundary of RuAl (CsCl type)", "The resistance that Al adds to conductors' grain boundaries"], "method": "Landauer transmission at zero bias between two semi-infinite perfect crystals, from plane-wave PAW DFT in our DFT code, in r²SCAN, PBEsol and LAK (the meta-GGA of Lebeda, Aschebrock and Kümmel), all on one structure. The junction's potential comes from a slab of 78 atoms, with about 15 Å or more of each crystal, k-points that span 38 Å or more, a Gaussian smearing of 0.1 eV and no search for lower electronic states. Each crystal's potential comes from a bulk run of its own. The plane waves fade out smoothly around 450 eV in r²SCAN, 360 eV in PBEsol and 570 eV in LAK. The conductance per area, G, is averaged over the electrons' energies at 300 K, with the atoms at rest, and is summed over 883 inequivalent k-points in r²SCAN, which the program refined. With G₁ and G₂ the perfect crystals' ballistic conductances, the specific resistance is 1/G − (1/G₁ + 1/G₂)/2, a formula that takes the arriving electrons' directions to be randomised. 1 fΩ m² is 10⁻¹⁵ Ω m². Those sizes and methods are of the cell with 4.59 guests per nm². The clean boundary has the same cutoffs, in its own repeat.", "structure_found_by": "The clean boundary is flat, ordered and at 0 K. 1,492 trials on interatomic potentials, ranked by the learned potential PET-MAD, proposed its forms, at the crystal's own composition. r²SCAN relaxed the best in a periodic bicrystal, whose boundaries are about 14 Å apart, and this is the lowest that ended soundly, or the simplest that ties with it. It was then set between two perfect crystals at r²SCAN's lattice, which were held at the offset of that bicrystal's grains, and r²SCAN relaxed the 18 Å between them again, in a slab with about 7 Å or more of each. At 1.15 guests per nm², a learned potential proposed the guest's sites, r²SCAN relaxed 3 of them, and the lowest sound one was taken. Each denser cell starts from that site in a smaller repeat, with no new search, so it needn't be the lowest form at its coverage, and whether it would form wasn't calculated. Every cell was relaxed as a bicrystal with guests at one of its two boundaries, whose grains could part and slide, and then between perfect crystals as the clean one was. The guests are an ordered array, and not a random one. The dilute guest had no moment over 0.1 μB, so no cell has spin.", "tests": "On 15 ordered grain boundaries in 11 conductors, 25 Å of each crystal in the slab changed the resistance by at most 0.5%. Relaxing a region about 10 Å thicker around each of those boundaries changed its resistance by at most 2%. As a second code, SIESTA with TBtrans repeated 200 of our smaller ordered boundaries in PBEsol, on the same structures and by the same formula. Of those, 95 had a guest, and 183 were drawn at random. It gave no result on 2 more. Our DFT code's whole resistance differed from SIESTA's by a median 1.3%, and by at most 20%. In seven null tests, in which the guest was the host's own atom in a shaken supercell, the resistance came within 1.5% of the clean boundary's, and our margin for a real change is twice that. Without the refined run, what the guests add in the main method moved by a median 0.2% of the clean boundary's resistance, and by at most 3%, in 51 cells of 19 cases. A null test at copper's coherent twin was then 3.6% off, so without that run the margin is 7% at a boundary that reflects under a tenth.", "lab_check": "We found no usable measurement of what a known amount of an impurity adds to a boundary's resistance. On elemental metals' clean boundaries this method missed its lab check, as in earlier studies, since real polycrystals resisted up to several times as much.", "the_dilute_site": {"about": "In r²SCAN, PBEsol and RPBE, on r²SCAN's structures, scaled to each method's lattice, at a fixed length and at 0 K. A negative energy favours the boundary over the guest's lowest such site in the bulk. That form was also relaxed in a larger cell, of 432 sites, and these energies count from there. In 20 tests, twice the area moved such an energy by about 0.04 eV on average (3 to 6% of the mean size), and by 0.2 eV at most. The lab check above isn't of these energies.", "sort": "in place of Ru", "distance_from_the_boundary's_plane_A": 1.25}, "by_coverage": [{"guests_per_nm2": 1.15, "guests'_spacing_along_their_rows_and_between_those_A": [9.9, 8.8], "doubts": ["Some of these results are doubtful; see the notes after them."], "results": {"r²SCAN": {"specific_resistance_fOhm_m2": 0.882, "conductance_per_fOhm_m2": 0.6187, "perfect_crystal's_ballistic_conductance_per_fOhm_m2": 1.36, "percent_of_channels_reflected": 54.5, "program's_estimate_of_the_k_sum's_error_in_the_conductance_percent": 0.9}, "PBEsol": {"specific_resistance_fOhm_m2": 0.846, "conductance_per_fOhm_m2": 0.6332, "perfect_crystal's_ballistic_conductance_per_fOhm_m2": 1.36, "percent_of_channels_reflected": 53.6, "program's_estimate_of_the_k_sum's_error_in_the_conductance_percent": 0.9}, "LAK": {"specific_resistance_fOhm_m2": 0.924, "conductance_per_fOhm_m2": 0.6034, "perfect_crystal's_ballistic_conductance_per_fOhm_m2": 1.36, "percent_of_channels_reflected": 55.7, "program's_estimate_of_the_k_sum's_error_in_the_conductance_percent": 0.8}}, "clean_boundary's_specific_resistance_fOhm_m2": {"r²SCAN": 0.655, "PBEsol": 0.622, "LAK": 0.697}, "added_resistance_fOhm_m2": {"r²SCAN": 0.226, "PBEsol": 0.224, "LAK": 0.227}, "added_as_percent_of_the_clean": {"r²SCAN": 35, "PBEsol": 36, "LAK": 33}, "agreement": "All 3 methods with a value have it raise the resistance, by 33% to 36%.", "in_r²SCAN": {"guest's_neighbours_within_1.25_times_its_shortest_bonds_A": {"Ru": [2.51, 2.76, 2.76, 2.86, 2.93, 2.93], "Al": [2.64, 2.74, 2.75, 2.75, 2.78, 2.79, 2.79]}, "widening_over_the_clean_boundary_A": 0.01, "grains'_slide_from_the_start_A": 0.14, "largest_change_in_a_distance_under_3.5_A_from_the_start_A": 0.07, "guest's_Bader_charge_e": 1.28}, "notes_on_the_results": {"doubts": ["In r²SCAN and PBEsol and LAK this cell or the clean one lacks the second, refined self-consistent run, so their difference is less sure."]}}, {"guests_per_nm2": 2.29, "guests'_spacing_along_their_rows_and_between_those_A": [6.7, 6.5], "doubts": ["Some of these results are doubtful; see the notes after them."], "results": {"r²SCAN": {"specific_resistance_fOhm_m2": 1.17, "conductance_per_fOhm_m2": 0.5266, "perfect_crystal's_ballistic_conductance_per_fOhm_m2": 1.37, "percent_of_channels_reflected": 61.5, "program's_estimate_of_the_k_sum's_error_in_the_conductance_percent": 0.7}, "PBEsol": {"specific_resistance_fOhm_m2": 1.14, "conductance_per_fOhm_m2": 0.5353, "perfect_crystal's_ballistic_conductance_per_fOhm_m2": 1.37, "percent_of_channels_reflected": 60.8, "program's_estimate_of_the_k_sum's_error_in_the_conductance_percent": 0.8}, "LAK": {"specific_resistance_fOhm_m2": 1.2, "conductance_per_fOhm_m2": 0.5161, "perfect_crystal's_ballistic_conductance_per_fOhm_m2": 1.36, "percent_of_channels_reflected": 62.2, "program's_estimate_of_the_k_sum's_error_in_the_conductance_percent": 0.6}}, "clean_boundary's_specific_resistance_fOhm_m2": {"r²SCAN": 0.655, "PBEsol": 0.622, "LAK": 0.697}, "added_resistance_fOhm_m2": {"r²SCAN": 0.512, "PBEsol": 0.514, "LAK": 0.508}, "added_as_percent_of_the_clean": {"r²SCAN": 78, "PBEsol": 83, "LAK": 73}, "agreement": "All 3 methods with a value have it raise the resistance, by 73% to 83%.", "in_r²SCAN": {"guest's_neighbours_within_1.25_times_its_shortest_bonds_A": {"Ru": [2.5, 2.71, 2.71, 2.92, 2.94, 2.94], "Al": [2.64, 2.74, 2.75, 2.75, 2.78, 2.81, 2.81]}, "widening_over_the_clean_boundary_A": 0.01, "grains'_slide_from_the_start_A": 0.37, "largest_change_in_a_distance_under_3.5_A_from_the_start_A": 0.25, "guest's_Bader_charge_e": 1.32}, "notes_on_the_results": {"doubts": ["From its start at the searched site the grains slid by 0.4 Å, and neighbours' distances changed by up to 0.2 Å. So the boundary has changed its form, and the added resistance includes that.", "In r²SCAN and PBEsol and LAK this cell or the clean one lacks the second, refined self-consistent run, so their difference is less sure."]}}, {"guests_per_nm2": 4.59, "guests'_spacing_along_their_rows_and_between_those_A": [4.2, 5.2], "doubts": ["Some of these results are doubtful; see the notes after them."], "results": {"r²SCAN": {"specific_resistance_fOhm_m2": 1.91, "conductance_per_fOhm_m2": 0.378, "perfect_crystal's_ballistic_conductance_per_fOhm_m2": 1.37, "percent_of_channels_reflected": 72.3, "program's_estimate_of_the_k_sum's_error_in_the_conductance_percent": 0.8}, "PBEsol": {"specific_resistance_fOhm_m2": 1.92, "conductance_per_fOhm_m2": 0.3773, "perfect_crystal's_ballistic_conductance_per_fOhm_m2": 1.37, "percent_of_channels_reflected": 72.4, "program's_estimate_of_the_k_sum's_error_in_the_conductance_percent": 0.8}, "LAK": {"specific_resistance_fOhm_m2": 1.92, "conductance_per_fOhm_m2": 0.3768, "perfect_crystal's_ballistic_conductance_per_fOhm_m2": 1.36, "percent_of_channels_reflected": 72.4, "program's_estimate_of_the_k_sum's_error_in_the_conductance_percent": 0.8}}, "clean_boundary's_specific_resistance_fOhm_m2": {"r²SCAN": 0.655, "PBEsol": 0.622, "LAK": 0.697}, "added_resistance_fOhm_m2": {"r²SCAN": 1.26, "PBEsol": 1.3, "LAK": 1.22}, "added_as_percent_of_the_clean": {"r²SCAN": 192, "PBEsol": 208, "LAK": 176}, "agreement": "All 3 methods with a value have it raise the resistance, by 176% to 208%.", "in_r²SCAN": {"guest's_neighbours_within_1.25_times_its_shortest_bonds_A": {"Ru": [2.5, 2.59, 2.59, 2.81, 2.81], "Al": [2.58, 2.59, 2.75, 2.82, 2.82, 2.92, 2.92, 3.15]}, "widening_over_the_clean_boundary_A": 0.04, "grains'_slide_from_the_start_A": 0.88, "largest_change_in_a_distance_under_3.5_A_from_the_start_A": 0.48, "guest's_Bader_charge_e": "left out, as the program doubted its basins"}, "notes_on_the_results": {"doubts": ["From its start at the searched site the grains slid by 0.9 Å, and neighbours' distances changed by up to 0.5 Å. So the boundary has changed its form, and the added resistance includes that.", "In r²SCAN and PBEsol and LAK this cell or the clean one lacks the second, refined self-consistent run, so their difference is less sure."]}}], "the_boundary": {"about": "In r²SCAN, for the clean boundary in the periodic bicrystal. A bond joins unlike atoms within 3.23 Å. An atom is disturbed if its neighbours lie, as a root mean square, over a tenth of the shortest bond from their places in either grain.", "lattice_constants_A": [2.983, 2.983, 2.983], "energy_J_m2": 0.633, "excess_volume_A3_per_A2": 0.14, "repeat's_area_A2": 21.8, "the_boundary's_plane_is": "a mirror", "disturbed_atoms_per_nm2": 27.5, "net_bonds_missing_per_nm2": 9.2, "shortest_distances_A": {"bicrystal": {"Al–Al": 2.72, "Al–Ru": 2.53, "Ru–Ru": 2.51}, "bulk": {"Al–Al": 2.98, "Al–Ru": 2.58, "Ru–Ru": 2.98}}}, "structure_at_4.59_guests_per_nm2": {"guest's_place_among_the_atoms_between_counted_from_0": 13, "repeat_in_the_plane_A": [[4.2186, 0.0, 0.0], [0.0, 5.1668, 0.0]], "lower_crystal": {"fills_the_heights_below_A": 4.324, "vectors_A": [[4.2186, 0.0, 0.0], [0.0, 5.1668, 0.0], [-2.1093, 1.7223, 1.2178]], "atoms_A": [["Ru", 1.055, 3.492, 7.369], ["Al", 1.055, 4.353, 9.804]]}, "atoms_between_A": [["Al", 1.055, 2.618, 4.929], ["Ru", 1.055, 0.038, 4.931], ["Al", 3.164, 4.352, 6.159], ["Ru", 3.164, 1.765, 6.151], ["Ru", 1.055, 3.475, 7.356], ["Al", 1.055, 0.894, 7.373], ["Al", 3.164, 2.651, 8.592], ["Ru", 3.164, 0.048, 8.615], ["Al", 1.055, 4.351, 9.729], ["Ru", 1.055, 1.804, 9.843], ["Al", 3.164, 0.979, 10.884], ["Ru", 3.164, 3.572, 11.254], ["Al", 1.055, 2.455, 12.255], ["Al", 1.055, 5.04, 12.391], ["Ru", 3.165, 0.984, 13.395], ["Al", 3.165, 3.557, 13.766], ["Ru", 1.055, 4.381, 14.804], ["Al", 1.055, 1.761, 14.917], ["Ru", 3.165, 2.622, 16.034], ["Al", 3.165, 0.057, 16.058], ["Al", 1.055, 3.465, 17.275], ["Ru", 1.055, 0.88, 17.29], ["Al", 3.165, 1.75, 18.487], ["Ru", 3.165, 4.331, 18.496], ["Ru", 1.055, 2.601, 19.715], ["Al", 1.055, 0.018, 19.715], ["Al", 3.165, 3.473, 20.927], ["Ru", 3.165, 0.887, 20.931], ["Al", 1.055, 1.748, 22.15], ["Ru", 1.055, 4.331, 22.148]], "upper_crystal": {"fills_the_heights_above_A": 22.758, "vectors_A": [[-4.2186, 0.0, 0.0], [0.0, -5.1668, 0.0], [2.1093, -1.7223, 1.2178]], "atoms_A": [["Ru", 3.165, 4.333, 18.495], ["Al", 3.165, 3.472, 20.931]]}}, "run_times": ["r²SCAN relaxation between two leads, in our DFT code (54 atoms): 11 s on one H200.", "r²SCAN relaxation of a bicrystal and its third vector, in our DFT code, 2 runs (88 to 176 atoms): 127 to 277 s each on 32 vCPUs (Intel Xeon).", "r²SCAN relaxation of a bicrystal and its third vector, in our DFT code, 2 runs (88 to 176 atoms): 8 to 10 s each on one H200.", "r²SCAN relaxation between two leads, in our DFT code, 3 runs (54 to 216 atoms): 79 to 251 s each on 32 vCPUs (AMD EPYC, Intel Xeon).", "r²SCAN transmission in our DFT code, 2 runs (156 to 312 atoms): 61 to 148 s each on one H100.", "PBEsol transmission in our DFT code, 2 runs (156 to 312 atoms): 54 to 158 s each on one H100.", "LAK transmission in our DFT code, 2 runs (156 to 312 atoms): 80 to 213 s each on one H100.", "r²SCAN transmission in our DFT code, 2 runs (78 atoms): 172 to 1,112 s each on 32 vCPUs (AMD EPYC, Intel Xeon).", "PBEsol transmission in our DFT code, 2 runs (78 atoms): 388 to 867 s each on 32 vCPUs (Intel Xeon).", "LAK transmission in our DFT code, 2 runs (78 atoms): 343 to 442 s each on 32 vCPUs (AMD EPYC, Intel Xeon).", "r²SCAN relaxation of a bicrystal and its third vector, in our DFT code, 2 runs (44 atoms): 29 to 45 s each on 16 vCPUs (AMD EPYC)."]}